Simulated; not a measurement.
{"formula": "NaLiTeCl6", "space_group": "P-31c", "property": "spin–orbit splittings at the band edges", "method": {"name": "r²SCAN with spin–orbit coupling", "program": "dft", "known_error": "In our tests on 11 semiconductors with no atom heavier than tellurium, r²SCAN's split-off energies were typically 5% under the measured ones (in Carrier and Wei, arXiv:cond-mat/0403409), while its gaps are usually too narrow, and its spin splittings have had only one test against measurement (Sakano et al., arXiv:1205.3005)."}, "notes": ["The bands, and so the gap, were made self-consistent with spin–orbit coupling, with no atom moved.", "The crystal has an inversion, which with time reversal keeps every level twofold, so no band's spins are split.", "Coordinates of k are in the reciprocal axes of the conventional cell.", "The remaining notes are on the crystal's structure and ground state.", "The gap of a halide in r²SCAN+rVV10 is typically 25 to 35% too narrow, by our tests.", "With spin–orbit coupling a gap in r²SCAN+rVV10 is usually too narrow, so it needn't be nearer the real one than the gap without."], "values": {"r²SCAN_gap_without_the_coupling_eV": 3.41, "r²SCAN_gap_with_the_coupling_eV": 3.06, "valence_top_at": "near k = (0.33, 0, 0)", "conduction_bottom_at": "Γ", "valence_spin_splitting_meV": 0, "valence_spin_splitting_coefficient_α_eV_Å": 0, "conduction_spin_splitting_meV": 0, "conduction_spin_splitting_coefficient_α_eV_Å": 0}, "structure": {"cell": {"a": 6.484, "c": 12.109}, "sites": [["Na", "2b", 0, 0, 0], ["Li", "2c", "1/3", "2/3", 0.25], ["Te", "2d", "2/3", "1/3", 0.25], ["Cl", "12i", -0.0018, 0.354, 0.6303]], "relaxed_in": "r²SCAN+rVV10", "starting_structure": "a calculated one from the Alexandria database"}, "ground_state": {"method": "r²SCAN+rVV10", "program": "dft", "energy_above_hull_meV_per_atom": 9, "magnetic_order": "none"}, "notes_on_the_results": {"notes": ["Without the coupling, neither edge is a threefold level that lies clear of the other bands, so no split-off energy is given."]}, "run_times": {"this_property": ["r²SCAN single point, 2 runs (18 atoms): 12 s (32 k-points) and 21 s (108 k-points) on 4 vCPUs (Intel Xeon).", "r²SCAN single point with band energies, 2 runs (18 atoms, 32 k-points): 12 s (bands at 32 k-points) and 20 s (bands at 55 k-points) on 16 vCPUs (Intel Xeon).", "r²SCAN single point with band energies (18 atoms, 32 k-points, bands at 15 k-points): 18 s on 4 vCPUs (Intel Xeon).", "r²SCAN+SOC single point with band energies (18 atoms, 32 k-points, with a search for the band edges over many further k-points): 25 s on 16 vCPUs (Intel Xeon).", "Together these used 19 vCPU-minutes."]}}